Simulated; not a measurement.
{"formula": "NaBr·2H2O", "space_group": "P2_1/c", "property": "point defect", "of": {"defect": "interstitial H"}, "method": {"name": "HSE06 supercell at one k-point, with the atoms held where r²SCAN+rVV10 left them after a search in PBEsol, and corrected for its size", "program": "VASP 6.6.1, with our DFT code for the band gap and the permittivities, and pydefect 0.10.1 for the correction", "known_error": "Hydrogen's levels were 0.09 eV from measured ones on average in eight semiconductors, though in wide gaps it came out deep where a shallow state is also seen."}, "notes": ["Charges from +1 to −1 were calculated, in a supercell of 96 atoms whose images lie 10.3 Å apart. There, at one mean-value k-point, away from Γ, VASP relaxed 13 defect structures with PBEsol, and then, with r²SCAN+rVV10, the best at each charge that the defect held. A relaxation stops, often at its first step in the second functional, once it is predicted to gain under 4 meV more in the first or 8 meV in the second, and that gain is counted. One that runs out of steps may have up to 50 meV left. The size correction (after Kumagai and Oba) uses a static permittivity of 4.0 to 5.4 by axis.", "Only its likeliest places were calculated, so a lower one may have been missed. Only the nearest neighbours are listed, so longer bonds may be left out.", "The remaining notes are on the crystal's structure and ground state.", "The gap in r²SCAN+rVV10 is typically 20 to 30% too narrow, by our tests."], "caution": "Some of these results are doubtful; see the notes after them.", "structure": {"cell": {"a": 6.553, "b": 10.271, "c": 6.637, "beta": 115.31}, "sites": [["Na", "4e", 0.0099, 0.1674, 0.4533], ["O", "4e", 0.2073, 0.6851, 0.8303], ["O", "4e", 0.2211, 0.0115, 0.7234], ["H", "4e", 0.2183, 0.5969, 0.7807], ["H", "4e", 0.2434, 0.0405, 0.8714], ["H", "4e", 0.3609, 0.7036, 0.9373], ["H", "4e", 0.3707, 0.5135, 0.2392], ["Br", "4e", 0.2948, 0.1195, 0.2182]], "relaxed_in": "r²SCAN+rVV10", "starting_structure": "a calculated one from the Materials Project"}, "values": {"host_band_gap_eV": 5.74, "stable_charges": [1, -1], "transition_levels": [{"charges": "+1/-1", "above_valence_band_eV": 3.61, "below_conduction_band_eV": 2.13}]}, "ground_state": {"method": "r²SCAN+rVV10", "program": "our DFT code", "energy_above_hull_meV_per_atom": 0, "magnetic_order": "none"}, "notes_on_the_results": {"notes": ["VASP then ran HSE06 on three of the defect's structures and on the perfect cell, with the atoms held. Those are the states that were stable in r²SCAN or might become so, and the hybrid hasn't tested any other charge. The valence-band top is the perfect cell's highest level, moved by r²SCAN's step from its k-point to the true top, and the gap of 5.7 eV is HSE06's by our DFT code.", "As the Fermi level rises through the gap, the defect's charge goes from +1 to −1. (+1/−1) lies 3.61 eV above the valence-band top and 2.13 eV below the conduction-band bottom. It takes more than one electron at once (negative U), and there the charge 0 lies 1.56 eV higher.", "Counting from the valence-band top, the study from r²SCAN+rVV10's energies, in the same gap, has (+1/−1) at 3.41 eV.", "At a charge of +1, it has 2 O at 1.21 Å, and one O atom has moved 1.2 Å towards it. At a charge of −1, it has 1 H at 0.76 Å, and 2 H atoms have moved 1.1 to 1.2 Å towards it.", "HSE06 often makes so wide a gap too narrow, by a few tenths of an eV or, in the widest, by over 2 eV, so levels may lie further from one edge or both than is given, and one just inside the true gap may be missed."]}, "run_times": {"this_property": ["Our DFT code, r²SCAN single point (32 atoms, 24 k-points): 12 s on 4 vCPUs (AMD EPYC).", "Our DFT code, r²SCAN single point (32 atoms, 96 k-points): 10 s on 16 vCPUs (AMD EPYC).", "Our DFT code, r²SCAN single point with band energies, 3 runs (32 atoms, 24 k-points): from 6 s (bands at 20 k-points) to 9 s (bands at 86 k-points) on 16 vCPUs (AMD EPYC), summing to 23 s.", "Our DFT code, HSE06 single point with band energies (32 atoms, 20 k-points, bands at 2 k-points): 92 s on 16 vCPUs (Intel Xeon).", "Our DFT code, r²SCAN single point with band energies (32 atoms, 48 k-points, bands at 4 k-points): 5 s on 16 vCPUs (AMD EPYC).", "Our DFT code, r²SCAN DFPT Γ-point phonons, permittivity and Born charges with their ground state (32 atoms, 24 k-points, further k-points of its own for the field's response): 45 s on 16 vCPUs (Intel Xeon).", "pydefect, finite-size charge corrections, 15 runs: 2 to 3 s each on 4 vCPUs, summing to 31 s.", "Its runs, timed or not, include those on the perfect crystal, and the semilocal search for the defect's structures."]}}